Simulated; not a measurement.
{"material": "I4/mmm MoSi₂(110) on Pm-3m VRh₃(111)", "family": "joints between two conductors", "design": {"substrate": "VRh3", "film": "MoSi2", "fit": 1}, "method": "One abrupt interface between two stoichiometric slabs in vacuum, at 0 K, with the film strained to the substrate. Indices are on the axes of each space group's standard setting. Each crystal was relaxed beforehand in r²SCAN+rVV10 in VASP. The learned potential PET-MAD ranked its faces and endings, and with D3 chose the arrangement, and but for magnetic metals and some other magnets set the film's thinning and inner displacements and each slab's far face, which DFT holds as they are. r²SCAN+rVV10 in our DFT code (PAW, 480 eV, dipole correction) relaxed up to 6 Å on each side of the interface, and the same atoms of each slab alone, for up to three pairs of endings. The values are those of the pair with the highest work of separation less the cost of its two cuts, which is the potential's less what the bare slabs gain in DFT.", "check_against_measurements": {"summary": "The works were compared with published values for 30 pairs. The 6 pairs of solid elements, whose values rest on estimated surface energies, were 0.27 J/m² off (root mean square), but the 24 of a metal on a carbide, nitride or boride, mostly measured as liquid drops and then raised by 28% (the median by which the solid metals' calculated surface energies exceed their liquids' measured surface tensions), were 1.3 J/m² too high on average, and their differences hardly beat predicting none (1.15 against 1.26 J/m²). The work functions of 41 faces, nearly all of elements, were 0.31 eV off, and 0.11 eV too low on average. Works between other compounds, and the distance, are unchecked. About a fifth of the library was added after this comparison: most of its magnets, ordered alloys and semimetals, every crystal of over 24 atoms, and those with Pr, Nd or a noble gas.", "properties": {"work of separation": {"bar": "missed, with an error in a change of 1.18 J/m², against a bar of 0.45 and 1.44 for predicting no change", "least_change_taken_as_resolved": "1.45 J/m²"}, "contact potential": {"bar": "missed, with an error in a change of 0.41 eV, against a bar of 0.30 and 0.82 for predicting no change", "least_change_taken_as_resolved": "0.45 eV"}}}, "warnings": ["Nothing tests how far the two crystals would react in time, or whether this interface could be grown. Other faces, endings or oxygen contents can give very different values."], "substrate": {"formula": "VRh3", "space_group": "Pm-3m", "lattice_lengths_A": [3.769, 3.769, 3.769], "face": "(111)", "cells_in_the_ending": 1, "outer_planes_before_relaxing": "VRh₃, VRh₃ at 2.2 Å", "on_the_relaxed_bare_face": "each element's outermost atom lies at a depth of 0.0 Å for Rh and 0.2 Å for V", "bare_work_function_eV": 5.16}, "film": {"formula": "MoSi2", "space_group": "I4/mmm", "lattice_lengths_A": [3.198, 3.198, 7.817], "face": "(110)", "cells_in_the_ending": 1, "outer_planes_before_relaxing": "MoSi₂, MoSi₂ at 2.3 Å", "on_the_relaxed_bare_face": "each element's outermost atom lies at a depth of 0.0 Å for Si and 0.1 Å for Mo", "note": "The lattice lengths are the unstrained crystal's, and the bare levels the strained film's.", "bare_work_function_eV": 4.21}, "fit": "4 cells of MoSi₂(110) on 3 of VRh₃(111), with [1-1-1] along [1-21], in 73.8 Å² and 144 atoms; the film is strained by +2.3% and +2.1% in the plane and −0.6% along its normal", "values": {"work_of_separation_J_per_m2": 5.02, "shortest_distance_across_A": 2.48, "contact_potential_eV": -0.95}, "standard_errors": {}, "definitions": {"work_of_separation_J_per_m2": "The energy to part the interface into two relaxed slabs, with the film still strained.", "shortest_distance_across_A": "The shortest distance between an atom of the substrate and one of the film.", "contact_potential_eV": "The film's work function less the substrate's, on the bare faces that join."}, "search": ["the learned potential PET-MAD, with D3's dispersion, relaxed 32 placings, and has a work of separation of 5.27 J/m² for this one", "VRh₃ ends, before relaxing and in one cell of its face, in VRh₃, VRh₃ at 2.2 Å", "MoSi₂ ends, before relaxing and in one cell of its face, in MoSi₂, MoSi₂ at 2.3 Å"], "other_endings": [], "bonding": "shortest distance across 2.48 Å (Si–Rh, the film's atom first); contacts within 1.17 times their covalent radii and 0.7 Å of both atoms' shortest: Si–Rh 24.4 per nm² at 2.48–2.62 Å, Mo–V 4.1 per nm² at 2.65–2.82 Å, Mo–Rh 12.2 per nm² at 2.66–2.76 Å, Si–V 8.1 per nm² at 2.68–2.76 Å", "structure": {"cell_A": [[0.0, 9.233, 0.0], [-7.996, -4.616, 0.0], [0.0, 0.0, 38.4]], "symbols": "V Rh Rh Rh V Rh Rh Rh V Rh Rh Rh V Rh Rh Rh V Rh Rh Rh V Rh Rh Rh V Rh Rh Rh V Rh Rh Rh V Rh Rh Rh V Rh Rh Rh V Rh Rh Rh V Rh Rh Rh V Rh Rh Rh V Rh Rh Rh V Rh Rh Rh V Rh Rh Rh V Rh Rh Rh V Rh Rh Rh Mo Si Si Mo Si Si Mo Si Si Mo Si Si Mo Si Si Mo Si Si Mo Si Si Mo Si Si Mo Si Si Mo Si Si Mo Si Si Mo Si Si Mo Si Si Mo Si Si Mo Si Si Mo Si Si Mo Si Si Mo Si Si Mo Si Si Mo Si Si Mo Si Si Mo Si Si Mo Si Si Mo Si Si", "substrate_atoms": 72, "positions_from_the_learned_potential_A": [[-2.66, 1.54, 7.32], [-6.65, 3.83, 7.16], [-5.33, 1.57, 7.17], [-4.03, 3.84, 7.16], [-5.34, 3.08, 9.19], [-1.33, 0.77, 9.32], [-2.67, 3.09, 9.32], [-4.01, 0.77, 9.32], [-5.33, 0.0, 11.54], [-4.0, 2.31, 11.48], [-2.66, 0.0, 11.48], [-6.67, 2.31, 11.48], [-2.67, 1.54, 13.55], [-6.66, 3.84, 13.65], [-5.33, 1.54, 13.65], [-4.0, 3.85, 13.65], [-5.32, 3.08, 15.89], [-1.34, 0.77, 15.82], [-2.65, 3.07, 15.81], [-4.0, 0.78, 15.81], [-5.33, -0.01, 17.82], [-4.0, 2.31, 18.02], [-5.32, 4.61, 18.02], [-6.66, 2.31, 18.01], [-5.33, -3.08, 7.32], [-1.32, 3.83, 7.16], [-7.99, -3.05, 7.17], [-6.69, -0.77, 7.16], [-0.01, 3.08, 9.19], [-4.0, 5.39, 9.32], [-5.33, -1.53, 9.32], [-6.67, -3.85, 9.32], [-7.99, 4.62, 11.54], [-6.66, -2.31, 11.48], [-5.33, 4.62, 11.48], [-1.34, 2.31, 11.48], [-5.33, 6.15, 13.55], [-1.33, 3.85, 13.66], [-0.0, 1.54, 13.66], [-6.66, -0.77, 13.65], [-7.99, -1.54, 15.89], [-4.0, 5.39, 15.81], [-5.33, -1.54, 15.82], [-6.65, 5.38, 15.81], [-0.0, 0.0, 17.82], [-6.68, -2.35, 17.99], [-7.95, 0.0, 18.03], [-1.34, 2.33, 18.01], [-7.99, 1.54, 7.32], [-3.98, -0.78, 7.16], [-2.66, 6.19, 7.17], [-1.36, -0.77, 7.16], [-2.67, -1.53, 9.19], [-6.66, 0.77, 9.32], [-0.0, 7.7, 9.32], [-1.34, 5.38, 9.32], [-2.66, 4.62, 11.54], [-1.33, 6.92, 11.48], [-8.0, 0.0, 11.48], [-4.0, -2.31, 11.48], [-0.0, 6.16, 13.55], [-4.0, -0.77, 13.66], [-2.66, 6.16, 13.66], [-1.33, -0.77, 13.65], [-2.66, 7.7, 15.89], [-6.67, 0.77, 15.81], [-7.99, 3.07, 15.81], [-1.33, 5.39, 15.84], [-2.66, 4.61, 17.82], [-1.3, 6.96, 18.03], [-2.71, 0.0, 17.99], [-3.98, 6.9, 18.01], [-7.37, -2.73, 31.15], [-0.72, 4.22, 31.24], [-6.03, 4.18, 31.24], [-1.38, 0.73, 28.99], [-6.72, -3.87, 29.03], [-0.04, 3.02, 29.03], [-7.38, -2.73, 26.78], [-0.72, 4.21, 26.78], [-6.04, 4.18, 26.78], [-1.38, 0.73, 24.56], [-6.72, -3.86, 24.55], [-0.03, 3.02, 24.55], [-7.37, -2.72, 22.32], [-0.72, 4.2, 22.32], [-6.04, 4.2, 22.33], [-1.33, 0.69, 20.21], [-6.69, -3.86, 20.04], [-0.02, 3.04, 20.01], [-7.37, 1.89, 31.15], [-0.72, -0.4, 31.24], [-6.03, -0.44, 31.24], [-1.38, 5.35, 28.99], [-6.72, 0.75, 29.03], [-0.04, 7.64, 29.03], [-7.38, 1.89, 26.78], [-0.72, -0.4, 26.78], [-6.04, -0.44, 26.78], [-1.38, 5.35, 24.56], [-6.72, 0.76, 24.55], [-0.03, 7.63, 24.56], [-7.38, 1.89, 22.32], [-0.7, 8.81, 22.34], [-6.04, -0.41, 22.34], [-1.48, 5.29, 20.19], [-6.71, 0.75, 20.06], [-0.02, 7.65, 20.06], [-3.37, -0.42, 31.15], [-4.72, 1.91, 31.24], [-2.03, 6.48, 31.24], [-5.37, -1.58, 28.99], [-2.72, -1.56, 29.03], [-4.03, 0.72, 29.03], [-3.38, -0.42, 26.78], [-4.72, 1.91, 26.78], [-2.04, 6.48, 26.78], [-5.38, -1.57, 24.56], [-2.72, -1.55, 24.55], [-4.03, 0.71, 24.55], [-3.36, -0.42, 22.32], [-4.71, 1.89, 22.33], [-2.05, 6.5, 22.31], [-5.38, -1.52, 20.21], [-2.7, -1.56, 20.01], [-4.01, 0.73, 20.04], [-3.37, 4.2, 31.15], [-4.72, -2.71, 31.24], [-2.03, 1.87, 31.24], [-5.37, 3.04, 28.99], [-2.72, 3.06, 29.03], [-4.03, 5.33, 29.03], [-3.38, 4.19, 26.78], [-4.72, -2.71, 26.78], [-2.04, 1.87, 26.78], [-5.38, 3.04, 24.56], [-2.72, 3.06, 24.55], [-4.03, 5.33, 24.55], [-3.38, 4.19, 22.33], [-4.72, -2.7, 22.32], [-2.02, 1.87, 22.32], [-5.38, 3.04, 20.22], [-2.7, 3.03, 20.04], [-4.04, 5.36, 20.04]], "relaxed_positions_A": [[-2.66, 1.54, 7.32], [-6.65, 3.83, 7.16], [-5.33, 1.57, 7.17], [-4.03, 3.84, 7.16], [-5.34, 3.08, 9.19], [-1.33, 0.77, 9.32], [-2.67, 3.09, 9.32], [-4.01, 0.77, 9.32], [-5.33, 0.0, 11.54], [-4.0, 2.31, 11.48], [-2.66, 0.0, 11.48], [-6.67, 2.31, 11.48], [-2.67, 1.55, 13.58], [-6.66, 3.85, 13.65], [-5.33, 1.54, 13.64], [-3.99, 3.85, 13.64], [-5.32, 3.09, 15.89], [-1.33, 0.78, 15.84], [-2.65, 3.08, 15.82], [-4.0, 0.78, 15.82], [-5.32, -0.03, 17.86], [-4.01, 2.33, 18.02], [-5.33, 4.59, 18.03], [-6.64, 2.32, 17.99], [-5.33, -3.08, 7.32], [-1.32, 3.83, 7.16], [-7.99, -3.05, 7.17], [-6.69, -0.77, 7.16], [-0.01, 3.08, 9.19], [-4.0, 5.39, 9.32], [-5.33, -1.53, 9.32], [-6.67, -3.85, 9.32], [-7.99, 4.62, 11.54], [-6.66, -2.31, 11.48], [-5.33, 4.62, 11.48], [-1.34, 2.31, 11.48], [-5.33, 6.15, 13.58], [-1.32, 3.85, 13.67], [-0.0, 1.54, 13.65], [-6.66, -0.77, 13.66], [-7.99, -1.53, 15.91], [-3.99, 5.39, 15.82], [-5.32, -1.54, 15.84], [-6.65, 5.38, 15.81], [-0.02, 0.02, 17.86], [-6.67, -2.34, 18.0], [-7.95, 0.02, 18.04], [-1.33, 2.31, 18.04], [-7.99, 1.54, 7.32], [-3.98, -0.78, 7.16], [-2.66, 6.19, 7.17], [-1.36, -0.77, 7.16], [-2.67, -1.53, 9.19], [-6.66, 0.77, 9.32], [-0.0, 7.7, 9.32], [-1.34, 5.38, 9.32], [-2.66, 4.62, 11.54], [-1.33, 6.92, 11.48], [-8.0, 0.0, 11.48], [-4.0, -2.31, 11.48], [-0.0, 6.16, 13.58], [-4.0, -0.77, 13.66], [-2.66, 6.16, 13.66], [-1.33, -0.76, 13.66], [-2.66, 7.7, 15.91], [-6.66, 0.77, 15.81], [-8.0, 3.08, 15.81], [-1.32, 5.4, 15.84], [-2.63, 4.64, 17.89], [-1.3, 6.95, 18.05], [-2.7, 0.02, 18.01], [-4.0, 6.92, 18.03], [-7.38, -2.74, 31.23], [-0.73, 4.2, 31.31], [-6.04, 4.16, 31.31], [-1.39, 0.72, 29.07], [-6.73, -3.88, 29.11], [-0.05, 3.01, 29.11], [-7.39, -2.74, 26.86], [-0.74, 4.2, 26.86], [-6.05, 4.16, 26.86], [-1.39, 0.72, 24.62], [-6.73, -3.88, 24.61], [-0.05, 3.02, 24.62], [-7.38, -2.73, 22.37], [-0.73, 4.18, 22.36], [-6.05, 4.18, 22.38], [-1.35, 0.66, 20.24], [-6.7, -3.88, 20.09], [-0.03, 3.03, 20.03], [-7.38, 1.88, 31.23], [-0.73, -0.41, 31.31], [-6.04, -0.45, 31.31], [-1.39, 5.34, 29.07], [-6.73, 0.74, 29.11], [-0.05, 7.63, 29.11], [-7.39, 1.87, 26.86], [-0.74, -0.41, 26.86], [-6.05, -0.45, 26.86], [-1.4, 5.33, 24.62], [-6.73, 0.74, 24.62], [-0.05, 7.63, 24.62], [-7.39, 1.87, 22.39], [-0.72, 8.79, 22.39], [-6.06, -0.42, 22.39], [-1.52, 5.26, 20.21], [-6.72, 0.76, 20.09], [-0.03, 7.63, 20.09], [-3.39, -0.43, 31.23], [-4.73, 1.9, 31.31], [-2.04, 6.47, 31.31], [-5.39, -1.59, 29.07], [-2.74, -1.57, 29.11], [-4.05, 0.7, 29.11], [-3.39, -0.43, 26.86], [-4.73, 1.89, 26.86], [-2.05, 6.47, 26.86], [-5.39, -1.59, 24.62], [-2.73, -1.58, 24.61], [-4.05, 0.7, 24.61], [-3.38, -0.43, 22.37], [-4.72, 1.88, 22.38], [-2.06, 6.48, 22.35], [-5.41, -1.53, 20.24], [-2.72, -1.56, 20.03], [-4.04, 0.74, 20.09], [-3.39, 4.18, 31.23], [-4.73, -2.72, 31.31], [-2.04, 1.86, 31.31], [-5.39, 3.03, 29.07], [-2.74, 3.05, 29.11], [-4.05, 5.32, 29.11], [-3.39, 4.18, 26.86], [-4.73, -2.72, 26.86], [-2.05, 1.86, 26.86], [-5.39, 3.03, 24.63], [-2.73, 3.04, 24.61], [-4.05, 5.32, 24.61], [-3.39, 4.18, 22.37], [-4.73, -2.72, 22.36], [-2.05, 1.86, 22.36], [-5.43, 3.0, 20.26], [-2.74, 3.01, 20.07], [-4.08, 5.34, 20.07]], "largest_force_eV_per_A": 0.03}, "run_times": ["structure search with the learned potential PET-MAD and D3 (144 atoms): 203 s on 16 vCPUs (AMD EPYC).", "r²SCAN+rVV10 relaxation of a slab in our DFT code, 3 runs (72 to 144 atoms): 46 to 261 s each on 16 vCPUs (AMD EPYC, Intel Xeon).", "r²SCAN+rVV10 single point of a slab in our DFT code, 3 runs (72 to 144 atoms): 35 to 409 s each on 16 vCPUs (AMD EPYC, Intel Xeon)."]}